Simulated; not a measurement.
{"series": "Permittivity and gap: anatase TiO₂ with n times 1 C for Ti, with its cations in a quasi-random order, stress-free", "what_changes": "the share", "about": "These values are gathered from the members' own records, and the series may have further members that aren't given here. A pair of members is compared in the methods that have both. The methods disagree on it if two put it in opposite orders, each by more than any stated margin, and it's otherwise too close to tell if one is within that margin. Signs are counted likewise. A percentage is null where the mean size is within the margin. Agreement between methods doesn't show that they're right.", "quantities": [{"quantity": "1000 over the mean static permittivity", "methods_and_checks": [{"for": ["n = 0"], "about": "DFT in VASP at 0 K, in small ordered cells, from structures that the learned potential PET-MAD proposed. Each functional has its own relaxations. A ferroelectric cell's permittivity is that of one frozen domain. So a dopant or strain that makes it more polar can lower it here, and yet raise it at room temperature, by bringing the Curie point nearer. No such permittivity has a check against measurements. Of the checks against measurements that bear on such cells, r²SCAN+rVV10 passed 1 and missed 2, as the members' records say."}, {"for": ["n = 1 in 16 formula units, Ti₁₅CO₃₂", "n = 1 in 8 formula units, Ti₇CO₁₆"], "about": "DFT in VASP at 0 K, in small ordered cells, from structures that the learned potential PET-MAD proposed. Each functional has its own relaxations. A ferroelectric cell's permittivity is that of one frozen domain. So a dopant or strain that makes it more polar can lower it here, and yet raise it at room temperature, by bringing the Curie point nearer. No such permittivity has a check against measurements. Of the checks against measurements that bear on such cells, r²SCAN+rVV10 passed 1 and missed 3, as the members' records say. It missed the check of changes with doping and alloying. A doped cell is one arrangement in one shape of cell, either of which can decide the sign of a change."}], "members": [{"member": "n = 0", "r²SCAN+rVV10": 21.0, "PBEsol": 19.3, "LDA": 22.4}, {"member": "n = 1 in 16 formula units, Ti₁₅CO₃₂", "note": "By formal charges, its ions' shifts give a polarisation in µC/cm² of 16.6 in r²SCAN+rVV10, 16.5 in PBEsol and 16.8 in the LDA. Its own record lists a doubt.", "r²SCAN+rVV10": 24.7, "PBEsol": 22.7, "LDA": 26.4}, {"member": "n = 1 in 8 formula units, Ti₇CO₁₆", "note": "By formal charges, its ions' shifts give a polarisation in µC/cm² of 32 in r²SCAN+rVV10, 31.7 in PBEsol and 32.6 in the LDA. Its own record lists a doubt.", "r²SCAN+rVV10": 30.8, "PBEsol": 28.8, "LDA": 32.0}], "agreement": {"margin": 0.4, "all methods": {"on_each_member's_sign": {"agree": 3, "disagree": 0}, "on_each_pair's_order": {"agree": 3, "disagree": 0}}, "PBEsol against r²SCAN+rVV10": {"on_each_member's_sign": {"agree": 3, "disagree": 0}, "on_each_pair's_order": {"agree": 3, "disagree": 0}, "mean_difference": -1.9, "mean_absolute_difference_as_percent_of_the_mean_size": 7.5, "mean_absolute_difference_in_changes_between_members_as_percent_of_their_mean_size": 3.1}, "LDA against r²SCAN+rVV10": {"on_each_member's_sign": {"agree": 3, "disagree": 0}, "on_each_pair's_order": {"agree": 3, "disagree": 0}, "mean_difference": 1.43, "mean_absolute_difference_as_percent_of_the_mean_size": 5.6, "mean_absolute_difference_in_changes_between_members_as_percent_of_their_mean_size": 5.1}}}, {"quantity": "the permittivity between fields of ±1 MV/cm along the most polarisable axis", "methods_and_checks": [{"for": ["n = 0"], "about": "DFT in VASP at 0 K, in small ordered cells, from structures that the learned potential PET-MAD proposed. Each functional has its own relaxations. Of the checks against measurements that bear on such cells, r²SCAN+rVV10 passed none and missed 1, as the members' records say."}, {"for": ["n = 1 in 16 formula units, Ti₁₅CO₃₂", "n = 1 in 8 formula units, Ti₇CO₁₆"], "about": "DFT in VASP at 0 K, in small ordered cells, from structures that the learned potential PET-MAD proposed. Each functional has its own relaxations. Of the checks against measurements that bear on such cells, r²SCAN+rVV10 passed none and missed 1, as the members' records say. A doped cell is one arrangement in one shape of cell, either of which can decide the sign of a change."}], "members": [{"member": "n = 0", "r²SCAN+rVV10": 57.3, "PBEsol": 62.6, "LDA": 53.1}, {"member": "n = 1 in 16 formula units, Ti₁₅CO₃₂", "note": "Its own record lists a doubt.", "r²SCAN+rVV10": 50.3, "PBEsol": 55.7, "LDA": 45.4}, {"member": "n = 1 in 8 formula units, Ti₇CO₁₆", "note": "Its own record lists a doubt.", "r²SCAN+rVV10": 41.1, "PBEsol": 44.5, "LDA": 37.7}], "agreement": {"margin": 1.6, "all methods": {"on_each_member's_sign": {"agree": 3, "disagree": 0}, "on_each_pair's_order": {"agree": 3, "disagree": 0}}, "PBEsol against r²SCAN+rVV10": {"on_each_member's_sign": {"agree": 3, "disagree": 0}, "on_each_pair's_order": {"agree": 3, "disagree": 0}, "mean_difference": 4.7, "mean_absolute_difference_as_percent_of_the_mean_size": 9.5, "mean_absolute_difference_in_changes_between_members_as_percent_of_their_mean_size": 12.3}, "LDA against r²SCAN+rVV10": {"on_each_member's_sign": {"agree": 3, "disagree": 0}, "on_each_pair's_order": {"agree": 3, "disagree": 0}, "mean_difference": -4.17, "mean_absolute_difference_as_percent_of_the_mean_size": 8.4, "mean_absolute_difference_in_changes_between_members_as_percent_of_their_mean_size": 9.3}}}, {"quantity": "the gap, in eV", "methods_and_checks": [{"for": ["n = 0"], "about": "DFT in VASP at 0 K, in small ordered cells, from structures that the learned potential PET-MAD proposed. Each functional has its own relaxations, but for the hybrids and any G₀W₀, which are on the r²SCAN+rVV10 structures. Of the checks against measurements that bear on such cells, HSE06 passed 1 and missed none, as the members' records say."}, {"for": ["n = 1 in 16 formula units, Ti₁₅CO₃₂", "n = 1 in 8 formula units, Ti₇CO₁₆"], "about": "DFT in VASP at 0 K, in small ordered cells, from structures that the learned potential PET-MAD proposed. Each functional has its own relaxations, but for the hybrids and any G₀W₀, which are on the r²SCAN+rVV10 structures. Of the checks against measurements that bear on such cells, HSE06 passed 1 and missed none, as the members' records say. A doped cell is one arrangement in one shape of cell, either of which can decide the sign of a change."}], "members": [{"member": "n = 0", "r²SCAN+rVV10": 2.55, "PBEsol": 2.14, "LDA": 2.11, "HSE06": 3.69, "dielectric-dependent hybrid": 3.5, "G₀W₀": 3.91}, {"member": "n = 1 in 16 formula units, Ti₁₅CO₃₂", "note": "Its own record lists a doubt.", "r²SCAN+rVV10": 2.55, "PBEsol": 2.16, "LDA": 2.12, "HSE06": 3.68, "dielectric-dependent hybrid": 3.62}, {"member": "n = 1 in 8 formula units, Ti₇CO₁₆", "note": "Its own record lists a doubt.", "r²SCAN+rVV10": 2.5, "PBEsol": 2.1, "LDA": 2.08, "HSE06": 3.63, "dielectric-dependent hybrid": 3.69}], "agreement": {"margin": 0.02, "all methods": {"on_each_member's_sign": {"agree": 3, "disagree": 0}, "on_each_pair's_order": {"agree": 0, "disagree": 2, "too_close_to_tell": 1}}, "PBEsol against r²SCAN+rVV10": {"on_each_member's_sign": {"agree": 3, "disagree": 0}, "on_each_pair's_order": {"agree": 2, "disagree": 0, "too_close_to_tell": 1}, "mean_difference": -0.4, "mean_absolute_difference_as_percent_of_the_mean_size": 15.8, "mean_absolute_difference_in_changes_between_members_as_percent_of_their_mean_size": 40.0}, "LDA against r²SCAN+rVV10": {"on_each_member's_sign": {"agree": 3, "disagree": 0}, "on_each_pair's_order": {"agree": 2, "disagree": 0, "too_close_to_tell": 1}, "mean_difference": -0.43, "mean_absolute_difference_as_percent_of_the_mean_size": 17.0, "mean_absolute_difference_in_changes_between_members_as_percent_of_their_mean_size": 40.0}, "HSE06 against r²SCAN+rVV10": {"on_each_member's_sign": {"agree": 3, "disagree": 0}, "on_each_pair's_order": {"agree": 2, "disagree": 0, "too_close_to_tell": 1}, "mean_difference": 1.13, "mean_absolute_difference_as_percent_of_the_mean_size": 44.7, "mean_absolute_difference_in_changes_between_members_as_percent_of_their_mean_size": 20.0}, "dielectric-dependent hybrid against r²SCAN+rVV10": {"on_each_member's_sign": {"agree": 3, "disagree": 0}, "on_each_pair's_order": {"agree": 0, "disagree": 2, "too_close_to_tell": 1}, "mean_difference": 1.07, "mean_absolute_difference_as_percent_of_the_mean_size": 42.2, "mean_absolute_difference_in_changes_between_members_as_percent_of_their_mean_size": 480.0}}}]}